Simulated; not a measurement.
{"formula": "MnGeON", "space_group": "P4/nmm", "property": "Bader charges", "method": {"name": "r²SCAN+rVV10, with Bader's analysis of the density", "program": "our DFT code", "known_error": "In our tests on over 100 crystals, our DFT code's and VASP's mean charges of an element differed by 0.01 e in the median, and by about 0.3 e at most, in perchlorates, where our DFT code's match a calculation with all the electrons."}, "notes": ["A Bader charge is not an oxidation state: in a salt it's usually smaller, and in an alloy it also counts how the atoms share the space.", "Our own script averages the atoms' charges, and gives any maximum of the density on a bond between two like atoms of a non-metal or metalloid to those atoms.", "Electrons between the atoms, as in an electride, count as an atom's unless the density has a maximum there.", "The remaining notes are on the crystal's structure and ground state.", "r²SCAN+rVV10 can give a metal moments that are too large, or that the real one lacks, and can choose the wrong order."], "caution": "The crystal's structure or ground state is in some doubt; see the notes after the results.", "structure": {"origin_choice": 2, "cell": {"a": 3.658, "c": 8.146}, "sites": [["Mn", "2a", 0.75, 0.25, 0], ["Ge", "2c", 0.25, 0.25, 0.3772], ["O", "2b", 0.75, 0.25, 0.5], ["N", "2c", 0.25, 0.25, 0.9292]], "relaxed_in": "r²SCAN+rVV10", "starting_structure": "a calculated one from the Open Quantum Materials Database"}, "values": {"mean_charges_e": {"Mn": 1.41, "Ge": 1.31, "O": -1.29, "N": -1.43}, "mean_basin_volumes_Å3": {"Mn": 10.0, "Ge": 17.3, "O": 13.0, "N": 14.3}}, "ground_state": {"method": "r²SCAN+rVV10", "program": "our DFT code", "energy_above_hull_meV_per_atom": 349, "magnetic_order": "antiferromagnetic"}, "notes_on_the_results": {"notes": ["The remaining notes are on the crystal's structure and ground state.", "Another structure of this formula, one from OQMD in space group Pmc2_1, lies 8 meV per atom below the crystal.", "The ground state's bands, in r²SCAN+rVV10, touch or overlap only slightly, and that functional can close a real gap."]}, "run_times": {"this_property": ["Our DFT code, r²SCAN+rVV10 single point with Bader charges (8 atoms, 768 k-points, spin-polarised): 21 s on 16 vCPUs (AMD EPYC)."]}}